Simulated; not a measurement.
{"formula": "ScFe2B2C", "space_group": "I4/mmm", "property": "orbital make-up of the electronic states", "method": {"name": "r²SCAN, with Löwdin's projections of the states", "program": "our DFT code", "known_error": "In our tests on 61 crystals, our DFT code and VASP agreed within 0.05 eV on a centre and 1 point on a share nine times in ten, but another choice of orbitals often changes a share by 10 to 60% of itself, and typically moves a centre by 0.1 eV, or by 0.3 for an early metal's d and 0.7 for a metal's p."}, "notes": ["Our DFT code projects the states on free atoms' orbitals, made orthogonal by Löwdin's method, and our own script averages over energy, so counts and shares are approximate.", "A shell's centre is the mean energy of the middle 80% of its filled states, over all its element's atoms, and its marks are the means around their 10% and 90% points. Its count includes its share of the bonds, so a formally empty shell has one too.", "Energies are from the Fermi level, and states are counted down to −12 eV, or −17 for Sc 3d, B 2p and C 2p. A shell may have gaps between its marks, so its centre is a mean and needn't be a level. Weight in a distant band can pull a mark far out, and the centre too.", "Densities of states are of both spins, and are converged to about 5%, except beside narrow peaks and in dips. Those at the Fermi level are averaged over about 0.1 eV, so beside a steep edge they take in its tail.", "The rest of the states lies in shells that aren't named, such as most elements' outer s, or in no orbital, as between the atoms. Most metals' empty p shells aren't projected on, so their neighbours' counts and shares take in part of that weight.", "The d shell of Sc is wide enough to take in part of the neighbours' states, so its weight in the filled states and at the Fermi level can be too high.", "The remaining notes are on the crystal's structure and ground state.", "r²SCAN puts the magnetic metals Cr, Fe and Co too low in energy beside many of their compounds, so one that has been made can seem unstable, most of all where that element is among its competing phases.", "r²SCAN can give a metal moments that are too large, or that the real one lacks, and can choose the wrong order."], "values": {"filled_shells": {"Sc 3d": {"electrons_per_atom": 1.7, "centre_eV": -3.06, "lower_mark_eV": -9.4, "upper_mark_eV": -0.5}, "Fe 3d": {"electrons_per_atom": 6.8, "centre_eV": -2.41, "lower_mark_eV": -4.9, "upper_mark_eV": -0.6}, "B 2p": {"electrons_per_atom": 2.7, "centre_eV": -4.46, "lower_mark_eV": -8.9, "upper_mark_eV": -1.3}, "C 2p": {"electrons_per_atom": 3.4, "centre_eV": -5.1, "lower_mark_eV": -9.4, "upper_mark_eV": -1.3}}, "states_at_the_fermi_level_per_eV_per_atom": 0.29, "mean_states_per_eV_per_atom_in_ranges_from_the_fermi_level": {"−1.5 to 0 eV": 0.61, "−0.3 to 0 eV": 0.37, "0 to 0.3 eV": 0.31, "0 to 1.5 eV": 0.37}, "shares_at_the_fermi_level_percent": {"Fe 3d": 58, "B 2p": 15, "Sc 3d": 14, "C 2p": 6, "the rest": 7}, "states_at_the_fermi_level_per_eV_per_atom_of_its_element": {"Sc 3d": 0.24, "Fe 3d": 0.5, "B 2p": 0.13, "C 2p": 0.097}}, "structure": {"cell": {"a": 3.338, "c": 11.187}, "sites": [["Sc", "2a", 0, 0, 0], ["Fe", "4d", 0, 0.5, 0.25], ["B", "4e", 0, 0, 0.369], ["C", "2b", 0, 0, 0.5]], "relaxed_in": "r²SCAN", "starting_structure": "a guess, made by putting other elements into a structure that a learned potential had relaxed, and scaling its cell"}, "ground_state": {"method": "r²SCAN", "program": "our DFT code", "energy_above_hull_meV_per_atom": 124, "magnetic_order": "antiferromagnetic"}, "notes_on_the_results": {"notes": ["Within 1.5 eV of the Fermi level the density of states, per eV and atom and averaged over about 0.1 eV, is highest (0.85) at the lower end of that range. Within 1.5 eV of the Fermi level it is lowest (0.25) at +0.80 eV."]}, "run_times": {"this_property": ["Our DFT code, r²SCAN single point with density of states (12 atoms, 484 k-points, 2,400-point k-mesh for the density of states, spin-polarised): 44 s on 16 vCPUs (AMD EPYC)."]}}